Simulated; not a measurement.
{"formula": "NaCe3S6", "space_group": "Cmc2_1", "property": "effective masses", "method": {"name": "r²SCAN without spin–orbit coupling or phonons, as the bare bands' conductivity masses, averaged over each edge's carriers at 300 K", "program": "The DFT code and BoltzTraP2 26.3.1"}, "notes": ["A carrier's mass is the harmonic mean over directions.", "The distance to the next band is the least at one k-point, among the states within 0.1 eV of the edge.", "The moments are held in their order, which a real crystal may have lost at 300 K. Another order, even of nearly the same energy, can halve or double a heavy mass.", "Values are capped at 50 mₑ. A heavier mass is only rough, and the interpolation's noise can make it far too light.", "Coordinates of k are in the reciprocal axes of the conventional cell.", "The remaining notes are on the crystal's structure and ground state.", "r²SCAN leaves the 4f electron of trivalent Ce at the Fermi level, which can make an insulator a metal. A partly filled 4f shell has several states in r²SCAN, and a calculation can end in one that is up to 0.1 eV per atom above the lowest.", "Beside the open 4f shell of trivalent Ce, Eu or Yb, the gap in r²SCAN usually opens at the 4f levels, and was 4 to 8 times too narrow in our tests on five oxides.", "r²SCAN can choose the wrong magnetic order, or give one to a crystal that really has none."], "caution": "Some of these results are doubtful; see the notes after them.", "structure": {"cell": {"a": 10.687, "b": 13.266, "c": 6.928}, "sites": [["Na", "4a", 0, 0.1708, 0], ["Ce", "4a", 0, 0.3948, 0.394], ["Ce", "8b", 0.1831, 0.1065, 0.4916], ["S", "4a", 0, 0.0077, 0.2548], ["S", "4a", 0, 0.2339, 0.6295], ["S", "8b", 0.161, 0.4704, 0.6873], ["S", "8b", 0.1746, 0.2712, 0.229]], "relaxed_in": "r²SCAN", "starting_structure": "a calculated one from the Alexandria database"}, "values": {"electron_mass_mₑ": "over 50", "electron_masses_by_direction_mₑ": {"along a": 50, "along b": "over 50", "along c": "over 50"}, "electron_density_of_states_mass_mₑ": 22, "effective_density_of_conduction_states_at_300_K_per_cm3": 2.7e+21, "conduction_bottom_at": "zone-boundary point k = (0.5, 0.5, 0.5)", "distance_to_the_next_conduction_band_of_its_spin_eV": 0.16, "hole_mass_mₑ": "over 50", "hole_masses_by_direction_mₑ": {"along c": "over 50", "along a": "over 50", "along b": "over 50"}, "hole_density_of_states_mass_mₑ": 25, "effective_density_of_valence_states_at_300_K_per_cm3": 3.1e+21, "valence_top_at": "zone-boundary point k = (0, 1, 0)", "distance_to_the_next_valence_band_of_its_spin_eV": 0.7}, "ground_state": {"method": "r²SCAN", "program": "dft", "energy_above_hull_meV_per_atom": 45, "magnetic_order": "antiferromagnetic", "kind_of_order_is_decided_in_this_method": false}, "notes_on_the_results": {"notes": ["The conduction band comes within 0.02 eV of its bottom at the zone-boundary point k = (0.5, 0.5, 0) too.", "Electrons, whose edge lies at the zone-boundary point k = (0.5, 0.5, 0.5): 49.7 mₑ along a, 480 along b and 620 along c, with a harmonic mean of 130. Their band comes within 0.02 eV of that edge at the zone-boundary point k = (0.5, 0.5, 0), where the gap counts as direct. Their density-of-states mass, with all bands and valleys, is 22.5 mₑ. At the edge's own wavevector, the next band of its spin lies 0.18 eV higher. Among the states within 0.1 eV of the edge, that vertical distance falls to about 0.16 eV.", "The valence band comes within 0.02 eV of its top at the zone-boundary point k = (0.5, 0.5, 0) too.", "Holes, whose edge lies at the zone-boundary point k = (0, 1, 0): 520 mₑ along c, 860 along a and 2600 along b, with a harmonic mean of 860. Their band comes within 0.02 eV of that edge at the zone-boundary point k = (0.5, 0.5, 0), where the gap counts as direct. Their density-of-states mass, with all bands and valleys, is 24.9 mₑ. At the edge's own wavevector, the next band of its spin lies 0.85 eV lower. Among the states within 0.1 eV of the edge, that vertical distance falls to about 0.70 eV.", "The gap of these bands, 0.15 eV, is well under HSE06's, 0.56, so their edges may be other states than the real ones, or have other shapes.", "The conduction band may be cerium's 4f, which r²SCAN misplaces.", "The remaining notes are on the crystal's structure and ground state.", "The magnetic order is undecided, since the lowest states are too close to rank with confidence."], "on_the_method": {"known_error": "We have no test on magnets or on bands as narrow as its electrons' and holes', whose masses depend strongly on the functional, and whose real carriers often hop as small polarons."}}, "run_times": {"this_property": ["r²SCAN single point with band energies, 4 runs (20 atoms, 90 k-points, spin-polarised): from 45 s (bands at 40 k-points) to 2.9 min (bands at 320 k-points) on 16 vCPUs, summing to 7.6 min.", "BoltzTraP2, band interpolation and Boltzmann transport (20 atoms, 32 bands, 37 irreducible k-points): 5 s on 4 vCPUs (AMD EPYC).", "Together these used 2.0 vCPU-hours."]}}